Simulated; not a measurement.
{"subject": "Segregation of Ir to the coincidence interface of Mo(001) with TiN(001)", "series": ["Guests at the coincidence interface of Mo(001) with TiN(001), in which the guest changes", "Ir at the interfaces of Mo (bcc), in which the other material or the faces that meet changes"], "method": "Plane-wave PAW r²SCAN, at a cutoff of 570 eV, with no spin–orbit coupling, zero-point energy or entropy. The periodic cell has 146 sites and one guest for every 0.79 nm² of the interface, 8.9 Å from its images. Its size is fixed, and its second interface, whose atoms are held, is 15.0 Å away across the Mo. The learned potential PET-MAD proposed forms at the interface from 28 starts. r²SCAN relaxed 8 of those forms, mostly the likeliest to be lowest. The perfect crystal, in a cell of 128 sites, was searched likewise. The starts had the guest both on sites and in holes, and an atom that it replaces goes to the perfect crystal. The interface has more symmetry than the whole cell, so some of the forms that were relaxed may be near copies. Only the lowest of any that match is listed. A guest beside a vacancy wasn't tried, and a large one may lie lower there. Nor was it tried on the sites of the TiN or inside that, where it may lie lower. Relaxations ran to 0.015 eV/Å, looser than the program's default, on 5 k-points with a Gaussian smearing of 0.25 eV. Each energy is a single point on 33 k-points, at a smearing of 0.15 eV, with a search for lower electronic states, extrapolated to no smearing. In those the program solves a few k-points and interpolates to the rest, which isn't its default, and the search's trials take a coarser mesh. The other cells' meshes are about as dense. The other methods are such single points on r²SCAN's lowest structures, scaled to their own volume of Mo: PBEsol (480 eV, lengths × 0.9932) and RPBE (480 eV, lengths × 1.008). Neighbours are an element's atoms up to 1.25 times as far as its nearest. A segregation energy is a form's energy less that of the guest's lowest form in the perfect crystal, so a negative one means that the interface binds it. Whether the guest would dissolve or precipitate isn't tested.", "known_errors": "In our tests on 6 cases at interfaces, twice the area moved the lowest segregation energy by 0.04 eV on average (8% of the mean size, and at most 0.11 eV), and the change in the work of separation by 0.07 eV on average (8% of the mean size, and at most 0.18 eV). Harder searches on other potentials found a form over 0.05 eV lower, in the bulk or at the interface, in none of 20 random cases, and on the faces in 4 of 20. None of those tests had a compound wire or SiO2. ", "lab_check": "Too few measurements could be compared to pass or fail our segregation energies at interfaces. Against the only one, a loosely measured enthalpy at Al's interface with Al₂O₃, r²SCAN bound the guest too weakly, by 57% of the measured size.", "clean_interface": {"method": "r²SCAN", "surface_cells_of_wire_and_partner": [8, 9], "angle_between_their_shortest_lattice_vectors_deg": 45.0, "wire_strain_percent": 0, "partner_principal_strains_percent": [-0.7, -0.7], "wire_thickness_A": 15.0, "partner_thickness_A": 8.7, "wire_atoms_in_a_full_layer": 8, "wire_atoms_added_at_the_interface": 2, "wires_outer_layers": [{"atoms": 10, "spacing_from_the_partners_first_layer_A": 2.23}], "pairs_across_the_interface": {"Mo-N": {"shortest_A": 2.03, "within_2.7_A": {"pairs_per_nm2": 11.3, "mean_A": 2.19}}, "Mo-Ti": {"shortest_A": 2.56, "within_3.77_A": {"pairs_per_nm2": 46.6, "mean_A": 3.04}}}, "work_of_separation_J_m2": 2.38, "parted_face": "The faces keep the interface's own arrangement or number of atoms, so they aren't both perfect.", "work_of_adhesion_against_a_perfect_face_J_m2": 2.26, "work_of_parting_one_layer_within_the_wire_J_m2": 4.89, "found_by": "learned potentials' searches over translations and the number of the wire's atoms, with the lowest forms relaxed in r²SCAN. The orientation and termination were chosen, and the interface was kept sharp."}, "in_the_perfect_crystal": [{"form": "in place of Mo", "r²SCAN": {"site_without_the_guest": {"neighbours": "14 Mo at a mean 2.91 Å", "Voronoi_volume_A3": 15.6}, "guest_to_neighbours_A": {"Mo": [2.76, 2.76, 2.76, 2.76, 2.76, 2.76, 2.76, 2.76, 3.11, 3.11, 3.11, 3.11, 3.11, 3.11]}, "guest_Voronoi_volume_A3": 15.9, "largest_move_of_the_host_A": 0.04, "guest_Bader_charge_e": -1.39, "guest_Hirshfeld_moment_muB": 0.0}, "PBEsol": {"guest_Hirshfeld_moment_muB": 0.0}, "RPBE": {"guest_Hirshfeld_moment_muB": 0.0}}], "at_the_interface": [{"form": "in place of Mo, 1.8 Å from the plane", "r²SCAN": {"site_without_the_guest": {"neighbours": "1 Ti at a mean 2.56 Å, 9 Mo at a mean 2.73 Å and 4 N at a mean 3.54 Å", "Voronoi_volume_A3": 15.3}, "guest_to_neighbours_A": {"Ti": [2.42], "Mo": [2.65, 2.65, 2.65, 2.65, 2.81, 2.81, 2.81, 2.81, 2.83]}, "guest_Voronoi_volume_A3": 15.1, "largest_move_of_the_host_A": 0.04, "guest_Bader_charge_e": -1.5, "guest_Hirshfeld_moment_muB": 0.0, "segregation_energy_eV": -2.59}, "PBEsol": {"guest_Hirshfeld_moment_muB": 0.0}, "RPBE": {"guest_Hirshfeld_moment_muB": 0.0}}, {"form": "in place of Mo, 3.1 Å from the plane", "r²SCAN": {"site_without_the_guest": {"neighbours": "11 Mo at a mean 2.83 Å", "Voronoi_volume_A3": 15.9}, "guest_to_neighbours_A": {"Mo": [2.52, 2.62, 2.67, 2.67, 2.83, 2.85, 2.85, 2.86, 3.02]}, "guest_Voronoi_volume_A3": 16.0, "largest_move_of_the_host_A": 0.1, "guest_Bader_charge_e": -1.35, "guest_Hirshfeld_moment_muB": 0.0, "segregation_energy_eV": -1.3}}, {"form": "in place of Mo, 1.6 Å from the plane", "r²SCAN": {"site_without_the_guest": {"neighbours": "1 N at a mean 2.32 Å, 7 Mo at a mean 2.81 Å and 4 Ti at a mean 3.15 Å", "Voronoi_volume_A3": 16.3}, "guest_off_that_site_A": 0.63, "guest_to_neighbours_A": {"Mo": [2.57, 2.57, 2.64, 2.64, 2.72, 2.72, 2.87, 2.92, 3.18], "Ti": [2.83], "N": [3.11, 3.61, 3.62]}, "guest_Voronoi_volume_A3": 16.0, "largest_move_of_the_host_A": 0.37, "guest_Bader_charge_e": -1.39, "guest_Hirshfeld_moment_muB": 0.0, "segregation_energy_eV": -0.85}}, {"form": "in place of Mo, 0.8 Å from the plane (the tightest site)", "r²SCAN": {"site_without_the_guest": {"neighbours": "1 N at a mean 2.03 Å and 4 Mo at a mean 2.58 Å", "Voronoi_volume_A3": 15.1}, "guest_to_neighbours_A": {"N": [2.06], "Mo": [2.44, 2.61, 2.78, 2.78], "Ti": [2.83, 2.83, 2.91, 2.92]}, "guest_Voronoi_volume_A3": 15.6, "largest_move_of_the_host_A": 0.25, "guest_Bader_charge_e": -1.19, "guest_Hirshfeld_moment_muB": 0.0, "segregation_energy_eV": -0.8}}, {"form": "in place of Mo, 1.3 Å from the plane (the roomiest site)", "r²SCAN": {"site_without_the_guest": {"neighbours": "1 N at a mean 2.35 Å, 9 Mo at a mean 3.00 Å and 4 Ti at a mean 3.19 Å", "Voronoi_volume_A3": 17.7}, "guest_to_neighbours_A": {"N": [2.13], "Mo": [2.82, 2.82, 2.82, 2.83, 3.17, 3.18, 3.18, 3.18]}, "guest_Voronoi_volume_A3": 17.4, "largest_move_of_the_host_A": 0.09, "guest_Bader_charge_e": -0.81, "guest_Hirshfeld_moment_muB": 0.0, "segregation_energy_eV": 0.16}}], "lowest_form": {"segregation_energy_eV": {"r²SCAN": -2.59, "PBEsol": -2.36, "RPBE": -2.33}, "agreement": "The methods agree on the sign. In r²SCAN, PBEsol and RPBE the interface binds the guest. They span 0.26 eV, or 10% of the largest."}, "cohesion": {"method": "The cell is parted between its two materials by 13 Å of vacuum, with a dipole correction, and relaxed. The change in the work of separation is the guest's energy on the faces less that in its lowest form at the interface (Rice and Wang's measure), so a positive one strengthens it and a negative one embrittles it. This is ideal brittle parting, with no plasticity, and it matters only as far as the guest gathers there. r²SCAN relaxed 4 of the potential's forms on the faces. Some places that would also draw an added Mo atom out of the perfect crystal aren't counted for an added guest. The two materials stay joined at the cell's second interface.", "lab_check": "This sort missed its lab check, of the sign of a guest's effect on adhesion. With the guest in the lowest form that counted on either face, r²SCAN (in some cases r²SCAN+rVV10) had the right sign in 12 of 13 cases where it lowers a measured adhesion, and in 6 of 11 where it raises one (3 of 11 before we found values on oxides' faces unsound, and stopped counting them). With the guest kept on the wire's face those were 9 of 13 and 9 of 11. Most of the measurements are loose, and a bare face can be far more reactive than a real one.", "doubts": ["Some of these results are doubtful; see the notes after them."], "with_the_guest_on_the_face_of_the_wire": {"form": "in place of Mo, 1.6 Å beneath the outermost plane of the face of Mo, though open to the vacuum", "r²SCAN": {"site_without_the_guest": {"neighbours": "6 Mo at a mean 2.75 Å"}, "guest_to_neighbours_A": {"Mo": [2.58, 2.58, 2.63, 2.63, 2.89, 3.13, 3.18, 3.18, 3.19]}, "largest_move_of_the_host_A": 0.15, "guest_Bader_charge_e": -1.21, "guest_Hirshfeld_moment_muB": 0.0, "change_in_work_function_eV": 0.09, "segregation_energy_eV": -1.27}, "PBEsol": {"guest_Hirshfeld_moment_muB": 0.0}, "RPBE": {"guest_Hirshfeld_moment_muB": 0.0}, "change_in_work_of_separation_eV_per_guest": {"r²SCAN": 1.33, "PBEsol": 1.14, "RPBE": 1.1}, "at_this_coverage": {"r²SCAN": {"J_m2": 0.27, "percent_of_the_clean_work": 11.3}}, "agreement": "The methods agree on the sign. In r²SCAN, PBEsol and RPBE it raises the work of separation of the interface. They span 0.23 eV, or 17% of the largest."}, "with_the_guest_on_the_face_of_the_other_material": {"form": "added, 1.7 Å beyond the outermost plane of the face of TiN", "r²SCAN": {"guest_to_neighbours_A": {"N": [1.92], "Ti": [2.59, 2.66, 2.95, 3.0]}, "largest_move_of_the_host_A": 0.18, "guest_Bader_charge_e": -0.63, "guest_Hirshfeld_moment_muB": 0.4, "change_in_work_function_eV": 0.7, "segregation_energy_eV": 2.52}, "PBEsol": {"guest_Hirshfeld_moment_muB": 0.14}, "RPBE": {"guest_Hirshfeld_moment_muB": 0.23}, "change_in_work_of_separation_eV_per_guest": {"r²SCAN": 5.12, "PBEsol": 5.2, "RPBE": 4.69}, "at_this_coverage": {"r²SCAN": {"J_m2": 1.03, "percent_of_the_clean_work": 43.4}}, "agreement": "The methods agree on the sign. In r²SCAN, PBEsol and RPBE it raises the work of this parting, which isn't the easiest. They span 0.51 eV, or 10% of the largest."}, "notes_on_the_results": {"doubts": ["In r²SCAN, on the faces, the final single point has forces of up to 0.36 eV/Å, so the form may lie somewhat lower."]}}, "structure": {"about": "The lowest form at the interface, relaxed in r²SCAN, in Å, from the guest outwards. The interface is normal to z.", "cell": [[6.301, 6.301, 0.0], [-6.301, 6.301, 0.0], [-0.391, -0.391, 23.641]], "atoms": "Ir 0.00 0.00 0.00; Ti 0.00 0.00 2.42; Mo -1.66 -1.65 -1.25; Mo 1.66 1.65 -1.25; Mo 1.65 -1.66 -1.25; Mo -1.66 1.65 -1.25; Mo 2.76 0.00 0.51; Mo 0.00 2.76 0.50; Mo 0.00 -2.76 0.50; Mo -2.77 0.00 0.50; Mo -0.01 0.00 -2.83; N -2.11 0.00 2.69; N 0.00 -2.11 2.69; N 2.11 0.00 2.70; N 0.00 2.11 2.71; Ti -2.04 -2.04 2.88; Ti 2.04 2.04 2.89; Ti 2.04 -2.04 2.89; Ti -2.05 2.05 2.89; Mo 3.11 0.00 -2.83; Mo 0.00 3.11 -2.83; Mo 0.00 -3.11 -2.83; Mo -3.11 0.00 -2.83; Mo 2.23 -4.07 0.88; Mo 4.07 -2.23 0.88; Mo -4.08 -2.23 0.87; Mo -2.23 -4.08 0.87; N 0.00 0.00 4.91; Mo 1.57 1.57 -4.41; Mo 1.57 -1.58 -4.42; Mo -1.58 1.58 -4.41; Mo -1.58 -1.58 -4.42; Ti 4.25 0.00 2.85; Ti 0.00 4.25 2.85; Ti 0.00 -4.26 2.85; Ti -4.26 0.00 2.85; Mo 4.84 -1.46 -1.37; Mo 1.46 4.84 -1.38; Mo 4.84 1.46 -1.38; Mo 1.46 -4.84 -1.38; Mo 3.15 3.15 -2.84; Mo -3.15 3.15 -2.85; Ti 0.00 -2.07 4.92; Ti -2.07 0.00 4.92; Ti 2.07 0.00 4.94; Ti 0.00 2.07 4.94; N -2.10 -4.20 2.89; N -4.20 -2.10 2.89; N 2.10 -4.20 2.90; N 4.20 -2.10 2.91; N -2.11 -2.10 4.92; N 2.10 -2.10 4.95; N 2.10 2.10 4.95; N -2.10 2.11 4.95; Mo 0.00 0.00 -5.97; Mo -6.30 -0.01 0.44; N 0.00 -4.19 4.95; N -4.19 0.00 4.95; N 4.19 0.00 4.96; N 0.00 4.19 4.96; Mo 4.71 -1.59 -4.43; Mo 4.71 1.58 -4.45; Mo 1.58 4.72 -4.45; Mo 1.58 -4.72 -4.45; Mo 3.14 0.00 -5.98; Mo 0.00 3.14 -5.98; Mo -3.15 0.00 -5.99; Mo 0.00 -3.14 -5.99; Ti -2.10 -4.21 4.92; Ti -4.21 -2.10 4.92; Ti 2.09 -4.21 4.94; Ti 4.21 -2.09 4.94; N 0.00 -6.30 2.77; Mo 6.30 0.00 -2.93; Ti -0.01 -0.01 7.08; N 0.01 -2.10 7.06; N -2.10 0.01 7.06; N 2.10 0.00 7.06; N 0.00 2.10 7.06; Mo 3.15 3.15 -5.99; Mo 3.15 -3.15 -5.99; Ti 2.12 2.12 7.06; Ti -2.11 -2.11 7.06; Ti 2.12 -2.10 7.07; Ti -2.10 2.13 7.08; Mo 1.57 1.57 -7.58; Mo 1.56 -1.58 -7.59; Mo -1.58 1.57 -7.59; Mo -1.58 -1.58 -7.61; Ti 0.00 -6.30 5.00; Ti -0.02 -4.18 7.08; Ti -4.18 -0.02 7.08; Ti 4.20 -0.02 7.13; Ti -0.02 4.20 7.13; N 2.10 -4.20 7.06; N -2.10 -4.21 7.08; N -4.21 -2.10 7.08; N 4.20 -2.10 7.10; Mo 6.30 0.00 -6.00; Mo 4.72 -1.58 -7.54; Mo 4.72 1.58 -7.59; Mo 1.58 4.72 -7.59; Mo 1.57 -4.73 -7.60; Mo -0.01 -0.01 -9.15; N -0.02 -0.01 9.23; Ti 2.04 0.05 9.13; Ti 0.05 2.04 9.13; Ti 0.02 -2.09 9.15; Ti -2.09 0.02 9.15; N 0.00 -6.30 7.07; N -2.09 -2.09 9.03; Mo 3.13 0.01 -9.13; Mo 0.00 3.13 -9.13; Mo -3.14 0.00 -9.15; Mo -0.01 -3.14 -9.15; N 2.13 2.13 9.22; N 2.12 -2.12 9.24; N -2.13 2.12 9.24; N -0.02 -4.16 9.23; N -4.17 -0.01 9.23; Mo 3.13 -3.16 -9.14; Mo 3.15 3.16 -9.14; N 4.19 -0.03 9.34; N -0.03 4.19 9.34; Ti 2.06 -4.24 9.14; Ti 4.21 -2.09 9.23; Ti -2.10 -4.25 9.23; Ti -4.25 -2.09 9.23; Mo 1.56 1.57 -10.76; Mo 1.55 -1.57 -10.77; Mo -1.57 1.56 -10.77; Ti 0.07 -6.23 9.10; Mo -1.58 -1.58 -10.81; Mo 6.31 0.01 -9.13; Mo -0.34 -0.33 11.39; Mo 4.72 -1.58 -10.58; Mo 2.98 -0.50 11.43; Mo -0.50 2.99 11.43; Mo 4.72 1.60 -10.73; Mo 1.59 4.73 -10.73; Mo 1.57 -4.73 -10.77; Mo -0.35 -3.65 11.38; Mo -3.65 -0.35 11.38; Mo 2.65 2.66 11.37; Mo 2.92 -3.38 11.39; Mo 5.72 -0.58 11.46"}, "run_times": ["relaxations with the learned potential PET-MAD, which propose the guest's sites, 3 runs (128 to 146 atoms): 80 to 231 s each on 16 vCPUs (AMD EPYC, Intel Xeon).", "r²SCAN relaxation, 14 runs (128 to 146 atoms): 215 to 1,630 s each on 8 vCPUs (AMD EPYC, AMD EPYC 9755, Intel Xeon).", "r²SCAN single point, with a search for lower electronic states, in the DFT code, 11 runs (128 to 146 atoms): 343 to 1,382 s each on 16 vCPUs (AMD EPYC, Intel Xeon).", "PBEsol stresses of the perfect crystal, for its lattice, in the DFT code (1 atoms): 5 s on 16 vCPUs (AMD EPYC).", "PBEsol single point, with a search for lower electronic states, in the DFT code, 3 runs (128 to 146 atoms): 377 to 885 s each on 16 vCPUs (AMD EPYC, Intel Xeon, Intel Xeon 6975P-C).", "RPBE stresses of the perfect crystal, for its lattice, in the DFT code (1 atoms): 4 s on 16 vCPUs (AMD EPYC).", "RPBE single point, with a search for lower electronic states, in the DFT code, 3 runs (128 to 146 atoms): 320 to 449 s each on 16 vCPUs (AMD EPYC, Intel Xeon).", "PBEsol single point, with a search for lower electronic states, in the DFT code, 4 runs (146 to 147 atoms): 26 to 54 s each on one H100.", "RPBE single point, with a search for lower electronic states, in the DFT code, 4 runs (146 to 147 atoms): 25 to 55 s each on one H100.", "r²SCAN relaxation (146 atoms): 25 s on one H200.", "r²SCAN relaxation, 5 runs (146 to 147 atoms): 463 to 2,204 s each on 16 vCPUs (AMD EPYC, AMD EPYC 9755, Intel Xeon).", "r²SCAN single point, with a search for lower electronic states, in the DFT code (146 atoms): 91 s on one H200.", "r²SCAN single point, with a search for lower electronic states, in the DFT code, in which at least one calculation stopped for want of memory, 3 runs: 155 to 253 s each on 16 vCPUs (Intel Xeon).", "r²SCAN single point, with a search for lower electronic states, in the DFT code, 3 runs (146 to 147 atoms): 95 to 227 s each on one H100."]}